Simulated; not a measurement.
{"formula": "LaSi2", "space_group": "I4_1/amd", "property": "relaxed structure and formation energy", "method": {"name": "r²SCAN", "program": "dft", "known_error": "On alloys and other crystals with few anions or none in our tests, it missed measured formation enthalpies by 0.05 eV per atom and volumes by 1.5% on average."}, "notes": ["A learned potential took the relaxation's first steps, and DFT finished it. No distortion of lower symmetry was looked for, except any that an order of spins or orbitals brings, so the crystal may be unstable against one.", "The hull is built from a list of measured and predicted phases of these elements, in the same method. Most of those were relaxed by a learned potential and then loosely by DFT, which in a few left the potential's cell as it was.", "The states at the Fermi level are averaged over about 0.1 eV.", "The formation energy is relative to double hcp La and diamond Si."], "caution": "Some of these results are doubtful; see the notes after them.", "values": {"formation_energy_eV_per_atom": -0.705, "energy_above_hull_meV_per_atom": 0, "cohesive_energy_eV_per_atom": 5.13, "band_gap_eV": 0.0, "states_at_fermi_level_per_eV_per_atom": 0.44, "unenhanced_sommerfeld_coefficient_mJ_per_K2_per_mol_of_atoms": 1.05, "density_g_per_cm3": 4.94, "volume_Å3_per_atom": 21.86, "magnetic_order": "none", "dimensions_of_bonding": 3, "is_polar": false, "nearest_neighbours_Å": {"Si–Si": 2.33, "La–Si": 3.14}, "neighbours": {"La": "12 Si (4 at 3.14 and 8 at 3.31 Å)", "Si": "3 Si (1 at 2.33 and 2 at 2.44 Å) and 6 La (2 at 3.14 and 4 at 3.31 Å)"}, "lowest_mixture_of_other_formulas": [{"formula": "La6Si11", "space_group": "P2_1/c", "share_of_atoms": 0.944, "formation_energy_eV_per_atom": -0.733, "structure_is_by_analogy": true}, {"formula": "Si", "share_of_atoms": 0.056}], "energy_above_that_mixture_meV_per_atom": -13}, "measured": ["The measured resistivity is 24 μΩ cm, the intrinsic part, at room temperature, on a polycrystalline film (Long et al., Applied Physics Letters, 1988).", "The measured superconducting critical temperature is 2.3 K, from the heat capacity (quoted by Ramakrishnan et al., arXiv:2408.17033, 2024).", "Measured: Sommerfeld coefficient 2 mJ/(K²·mol of atoms) (ThSi2 type, polycrystal).", "Measured: band gap 0 eV (tetragonal, a metal, no gap).", "Measured: density 5.14 g/cm³ (X-ray).", "Measured: density 5 g/cm³ (tetragonal, ThSi2 type).", "Measured: formation enthalpy -44.4 kcal/mol (298 K).", "Measured: formation enthalpy -183 kJ/mol (298 K)."], "structure": {"origin_choice": 2, "cell": {"a": 4.381, "c": 13.666}, "sites": [["La", "4a", 0, 0.75, 0.125], ["Si", "8e", 0, 0.25, 0.2897]], "relaxed_in": "r²SCAN", "before_relaxation": {"source": "a calculated one from the Materials Project", "space_group": "I4_1/amd", "origin_choice": 2, "cell": {"a": 4.388, "c": 13.61}, "sites": [["La", "4a", 0, 0.75, 0.125], ["Si", "8e", 0, 0.25, 0.2892]]}}, "notes_on_the_results": {"notes": ["Learned potentials relaxed some other structures of this formula and put them higher, and DFT didn't calculate them, so one may still be lower. The nearest is in space group P6/mmm, and is estimated to lie about 25 meV per atom higher.", "The relaxed crystal is itself among the listed phases, one from the Materials Project, and the Materials Project or the COD lists a sample in its space group.", "No lower state came from starting with parallel spins."]}, "run_times": {"relaxation_and_ground_state": ["r²SCAN single point, 5 runs (6 atoms): from 2 s (243 k-points, light settings) to 9 s (243 k-points, spin-polarised, light settings) on 4 vCPUs (AMD EPYC), summing to 27 s.", "r²SCAN relaxation (6 atoms, 288 k-points, 8 steps): 17 s on 4 vCPUs (AMD EPYC).", "r²SCAN relaxation (6 atoms, 800 k-points, 4 steps): 11 s on 16 vCPUs (Intel Xeon).", "r²SCAN single point with band energies (6 atoms, 400 k-points, bands at 172 k-points): 14 s on 4 vCPUs (Intel Xeon).", "Together these used 6.8 vCPU-minutes."]}}